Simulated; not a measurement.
{"formula": "CaLa2PtO6", "space_group": "P2_1/c", "property": "electric field gradients and quadrupole couplings", "method": {"name": "r²SCAN", "program": "dft", "known_error": "In our tests on 74 crystals, 83 quadrupole couplings of various elements lay typically 10% from the measured ones, and within 25% four times in five, though small ones can be far off."}, "notes": ["The gradients are for atoms at rest. Vzz is the tensor's principal value of largest size. A coupling is the size of eQVzz/h, for the isotope's tabulated quadrupole moment Q (Stone, IAEA, INDC(NDS)-0833, 2021). A site's number counts its element's sites in the structure's order.", "Spin–orbit coupling is left out, which can move the gradients at and beside Pt. In our tests it moved some heavy elements' by next to nothing, and Bi's in Bi₂Se₃ by over half.", "The remaining notes are on the crystal's structure and ground state.", "In our tests on compounds of Rh, Ir, Pd, Pt or Au with oxygen or a halogen, the gap in r²SCAN was typically 30 to 50% narrower than HSE06's, which may itself be too wide."], "caution": "Some of these results are doubtful; see the notes after them.", "structure": {"cell": {"a": 5.689, "b": 5.939, "c": 9.909, "beta": 124.52}, "sites": [["Ca", "2a", 0, 0, 0], ["La", "4e", 0.266, 0.0572, 0.7491], ["Pt", "2d", 0.5, 0, 0.5], ["O", "4e", 0.1575, 0.0417, 0.2663], ["O", "4e", 0.2646, 0.6872, 0.0532], ["O", "4e", 0.3801, 0.2154, 0.0605]], "relaxed_in": "r²SCAN", "starting_structure": "a calculated one from the Alexandria database"}, "values": {"sites": {"Ca": {"Vzz_1e21_V_per_m2": -0.62, "asymmetry": 0.49, "isotope": "43Ca", "quadrupole_coupling_size_MHz": 0.61, "highest_NQR_line_MHz": 0.128}, "La": {"Vzz_1e21_V_per_m2": -12.7, "asymmetry": 0.26, "Vzz_axis": "at 70° to its shortest bond (to O)", "isotope": "139La", "quadrupole_coupling_size_MHz": 63.3, "highest_NQR_line_MHz": 13.5}, "Pt": {"Vzz_1e21_V_per_m2": null}, "O1": {"Vzz_1e21_V_per_m2": 10.6, "asymmetry": 0.12, "isotope": "17O", "quadrupole_coupling_size_MHz": 6.58, "highest_NQR_line_MHz": 1.97}, "O2": {"Vzz_1e21_V_per_m2": 10.4, "asymmetry": 0.29, "isotope": "17O", "quadrupole_coupling_size_MHz": 6.42, "highest_NQR_line_MHz": 1.89}, "O3": {"Vzz_1e21_V_per_m2": 10.6, "asymmetry": 0.33, "isotope": "17O", "quadrupole_coupling_size_MHz": 6.56, "highest_NQR_line_MHz": 1.93}}}, "ground_state": {"method": "r²SCAN", "program": "dft", "energy_above_hull_meV_per_atom": 0, "magnetic_order": "none"}, "notes_on_the_results": {"notes": ["In 10²¹ V/m², Vzz comes out as −2.38 (asymmetry 0.84) at Pt. That isn't given as a value, since it's what is left of large parts that cancel, on which our codes have disagreed.", "Where the asymmetry is near 1, Vzz's sign and axis say little."]}, "run_times": {"this_property": ["r²SCAN single point with electric field gradients (20 atoms, 150 k-points): 11 s on 16 vCPUs (AMD EPYC)."]}}